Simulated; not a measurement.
{"case": "N in place of Ge or Si at the interface of SiO₂ on Si₀.₇₅Ge₀.₂₅(001)", "method": "The results below are calculated by density functional theory, and not measured. Each follows the name of its functional. The learned potential PET-MAD relaxed 349 starting structures. From its lowest, undistorted sites, forms found in other regions and displacements of the best, r²SCAN in our DFT code (PAW, 500 eV, Gaussian smearing of 0.1 eV) relaxed 45 to 0.02 eV/Å on a shifted 3×3 k-mesh, and gave the listed sites' values on 5×5. The slab has a dipole correction. Its two ends are held, at the distance that PET-MAD's relaxation or else the clean cell gave, unless r²SCAN's stress across it was over 0.3 GPa and so reset that. HSE06, also in our DFT code, ran on the whole cell at r²SCAN's structures. Its value is its difference from r²SCAN on 3×3, added to r²SCAN's. Taking that on 2×2 instead moves the energies and shifts that are given by up to 0.08 eV. For the lower density, only each region's lowest site, and any undistorted rival of a distorted one, were relaxed again by r²SCAN in a wider cell, with spin where they had it and values on 3×3. The meshes leave a change of under about 0.03 eV between the densities unresolved. A site has spin only where a moment is given, but HSE06 also allows it on the others that have no wide gap. Nothing has spin–orbit coupling.", "check_against_measurements": "This method failed its check against measurements: at Si/SiO₂, r²SCAN missed six segregation energies from silicon's interior by 0.46 eV (root mean square), binding all five donors and acceptors 0.4 to 0.5 eV too weakly, and HSE06 did no better. Four energies that involve the oxide's interior put the dopant 2.5 to 4.6 eV too high there, and five potential steps missed measured changes in the band offset, mostly at unknown densities of dopant, by 1.06 eV, against 0.64 eV for guessing no change. No measurement tested the offsets themselves, which site is lowest, or any interface but SiO₂ on Si and on SiC.", "numerical_checks": "In 13 cases at insulators, r²SCAN single points in VASP came within 0.06 eV of our DFT code's for one segregation energy each and any shift, and a finer k-mesh moved those by up to 0.03 eV. A longer search found one lower site for that energy, of N by 0.18 eV, and a form of Se in Si that only a dense sheet can take.", "limits": "This is one ordered interface at 0 K, with one dopant atom in each cell. It has no steps, dislocations, vacancies, clusters or second phases, which can dominate a real sample, and nothing tests whether so much of the dopant would dissolve.", "interface": "Calculated figures here are r²SCAN's, unless another method is named. The slab has 29 Å of Si₀.₇₅Ge₀.₂₅(001), at r²SCAN's lattice constant (a = 5.495 Å), under 17 Å of SiO₂. The Si₀.₇₅Ge₀.₂₅ is an ordered stand-in for the random alloy, in which every atom has one Ge and three Si neighbours. Its planes come in pairs, alternately of pure Si and half Ge, and it ends in one plane of pure Si, so no Ge bonds to O. The oxide is one small network of SiO₄ tetrahedra, of about 2.2 g/cm³ on average, which stands in for the glass but repeats with the cell. The middle of its widest cage is about 3.0 Å from the nearest atom. No bond dangles, and hydrogen closes both outer faces. The cell has four Si atoms that bond both to O and to the semiconductor, with which they are counted. They lie in one plane, and each has two O neighbours. Two O atoms each bridge two of them. It is from 144 networks that were annealed by switching bonds under a model of springs. Of the denser ones, the learned potential PET-MAD picked and annealed four of low energy, and r²SCAN's energies chose among those. A real interface has many local structures, and this is only one. It was relaxed in r²SCAN with its top free, and its outer atoms at both ends are held from then on. Two dozen coolings of 3 ps with PET-MAD, which began at 700 to 1900 K, all returned to it.", "definitions": "The segregation energy is that of the cell with N on the lowest site found at the interface, less that with it on the lowest found in one side's interior, both in place of Ge or Si. It is negative where the dopant prefers the interface, which reaches from about 3.9 Å under the boundary to 2.7 Å over it. The boundary is the height at which Si₀.₇₅Ge₀.₂₅, below, meets SiO₂. The energies in sites count from that lowest site at the interface. Every cell is neutral and has one dopant, so in an interior too the dopants form a sheet. Its carriers can pass to the other side, 1 to 2 nm away, so that reference isn't a bulk crystal's at a set Fermi level. The shift, or potential step, is the rise that the dopant gives to the bands of SiO₂ against those of Si₀.₇₅Ge₀.₂₅, from the electrostatic potential at each side's deep atoms. N was also tried in place of O or as an interstitial, with DFT only where the potential put that near the lowest. Sites that replace different atoms are compared at the chemical potentials that the crystals Si, Ge and SiO₂ set, which is the oxygen-poor limit, with silica or germania in the quartz form.", "warnings": ["Some of these results are doubtful; see the notes after them."], "dopant_density_in_1e14_per_cm2": 1.66, "segregation_energy_eV": {"from the interior of Si₀.₇₅Ge₀.₂₅": {"r2SCAN": -1.34, "HSE06": -1.34}, "from the interior of SiO₂": {"r2SCAN": null, "HSE06": null}}, "potential_step_eV": {"r2SCAN": -0.1, "HSE06": -0.1}, "lowest_site_at_the_interface": {"relaxed_in": "r2SCAN", "place": "the second atomic layer of Si₀.₇₅Ge₀.₂₅", "sort": "in place of Si", "height_over_the_boundary_A": -1.5, "neighbours": "3 Si at 1.81 to 1.83 Å", "replaces_atom": 6, "moved_off_that_site_A": 0.6, "moment_muB": {"r2SCAN": 1.0}}, "partition_energy_eV": {"inside SiO₂ less inside Si₀.₇₅Ge₀.₂₅": {"r2SCAN": null, "HSE06": null}}, "at_a_lower_density_in_r2SCAN": {"dopant_density_in_1e14_per_cm2": 0.83, "segregation_energy_eV": {"from the interior of Si₀.₇₅Ge₀.₂₅": -1.56, "from the interior of SiO₂": null}, "potential_step_eV": -0.08, "neighbours_at_the_interface": "3 Si at 1.79 to 1.84 Å"}, "over_all_sorts_of_site_in_r2SCAN": {"lowest_sort": {"at the interface": "in place of O", "inside Si₀.₇₅Ge₀.₂₅": "as an interstitial"}, "segregation_energy_eV": {"from the interior of Si₀.₇₅Ge₀.₂₅": -1.67}, "potential_step_eV": 0.54}, "sites": [{"relaxed_in": "r2SCAN", "place": "the interior of Si₀.₇₅Ge₀.₂₅", "sort": "as an interstitial", "height_over_the_boundary_A": -13.5, "neighbours": "2 Si at 1.63 Å", "counts_as_the_interface": false, "energy_eV": {"r2SCAN": 1.05}}, {"relaxed_in": "r2SCAN", "place": "the interior of Si₀.₇₅Ge₀.₂₅", "sort": "in place of Ge", "height_over_the_boundary_A": -12.5, "neighbours": "3 Si at 1.83 to 1.87 Å", "replaces_atom": 37, "moved_off_that_site_A": 0.5, "moment_muB": {"r2SCAN": 0.9}, "counts_as_the_interface": false, "energy_eV": {"r2SCAN": 1.34, "HSE06": 1.34}}, {"relaxed_in": "r2SCAN", "place": "the interior of Si₀.₇₅Ge₀.₂₅", "sort": "as an interstitial", "height_over_the_boundary_A": -11.4, "neighbours": "3 Si at 1.72 to 1.77 Å", "largest_move_of_another_atom_A": 0.7, "moment_muB": {"r2SCAN": 1.0}, "counts_as_the_interface": false, "energy_eV": {"r2SCAN": 1.0}}, {"relaxed_in": "r2SCAN", "place": "the interior of Si₀.₇₅Ge₀.₂₅", "sort": "in place of Si", "height_over_the_boundary_A": -11.1, "neighbours": "3 Si at 1.83 to 1.87 Å", "replaces_atom": 33, "moved_off_that_site_A": 0.5, "moment_muB": {"r2SCAN": 1.0}, "counts_as_the_interface": false, "energy_eV": {"r2SCAN": 1.39}}, {"relaxed_in": "r2SCAN", "place": "the sixth atomic layer of Si₀.₇₅Ge₀.₂₅", "sort": "in place of Ge", "height_over_the_boundary_A": -7.0, "neighbours": "3 Si at 1.83 to 1.87 Å", "replaces_atom": 23, "moved_off_that_site_A": 0.5, "moment_muB": {"r2SCAN": 0.9}, "counts_as_the_interface": false, "energy_eV": {"r2SCAN": 1.36}}, {"relaxed_in": "r2SCAN", "place": "the third atomic layer of Si₀.₇₅Ge₀.₂₅", "sort": "in place of Ge", "height_over_the_boundary_A": -3.3, "neighbours": "3 Si at 1.91 to 2.00 Å and 1 Ge at 2.29 Å", "replaces_atom": 9, "counts_as_the_interface": true, "energy_eV": {"r2SCAN": 1.41}, "potential_step_eV": {"r2SCAN": -0.05}}, {"relaxed_in": "r2SCAN", "place": "the second atomic layer of Si₀.₇₅Ge₀.₂₅", "sort": "in place of Ge", "height_over_the_boundary_A": -1.5, "neighbours": "3 Si at 1.83 Å", "replaces_atom": 5, "moved_off_that_site_A": 0.5, "moment_muB": {"r2SCAN": 1.0}, "counts_as_the_interface": true, "energy_eV": {"r2SCAN": 0.38}, "potential_step_eV": {"r2SCAN": -0.02}}, {"relaxed_in": "r2SCAN", "place": "the second atomic layer of Si₀.₇₅Ge₀.₂₅", "sort": "in place of Si", "height_over_the_boundary_A": -1.5, "neighbours": "3 Si at 1.81 to 1.83 Å", "replaces_atom": 6, "moved_off_that_site_A": 0.6, "moment_muB": {"r2SCAN": 1.0}, "counts_as_the_interface": true, "energy_eV": {"r2SCAN": 0.0, "HSE06": 0.0}, "potential_step_eV": {"r2SCAN": -0.1, "HSE06": -0.1}}, {"relaxed_in": "r2SCAN", "place": "the second atomic layer of Si₀.₇₅Ge₀.₂₅", "sort": "in place of Si", "height_over_the_boundary_A": -1.4, "neighbours": "3 Si at 1.81 to 1.85 Å", "replaces_atom": 8, "moved_off_that_site_A": 0.6, "moment_muB": {"r2SCAN": 1.0}, "counts_as_the_interface": true, "energy_eV": {"r2SCAN": 0.38}, "potential_step_eV": {"r2SCAN": -0.06}}, {"relaxed_in": "r2SCAN", "place": "the first atomic layer of Si₀.₇₅Ge₀.₂₅", "sort": "in place of Si", "height_over_the_boundary_A": -1.4, "neighbours": "1 O at 1.46 Å, 1 Si at 1.78 Å and 1 Ge at 1.99 Å", "replaces_atom": 1, "moved_off_that_site_A": 0.9, "largest_move_of_another_atom_A": 1.1, "moment_muB": {"r2SCAN": 1.0}, "counts_as_the_interface": true, "energy_eV": {"r2SCAN": 5.67}, "potential_step_eV": {"r2SCAN": 0.22}}, {"relaxed_in": "r2SCAN", "place": "the second atomic layer of Si₀.₇₅Ge₀.₂₅", "sort": "in place of Ge", "height_over_the_boundary_A": -1.4, "neighbours": "3 Si at 1.84 to 1.85 Å", "replaces_atom": 7, "moved_off_that_site_A": 0.5, "largest_move_of_another_atom_A": 0.6, "moment_muB": {"r2SCAN": 1.0}, "counts_as_the_interface": true, "energy_eV": {"r2SCAN": 0.69}, "potential_step_eV": {"r2SCAN": 0.06}}, {"relaxed_in": "r2SCAN", "place": "the interface", "sort": "in place of O", "height_over_the_boundary_A": -0.5, "neighbours": "2 Si at 1.62 Å", "replaces_atom": 147, "counts_as_the_interface": true, "energy_eV": {"r2SCAN": -0.62}, "potential_step_eV": {"r2SCAN": 0.41}}, {"relaxed_in": "r2SCAN", "place": "the interface", "sort": "in place of O", "height_over_the_boundary_A": 0.0, "neighbours": "2 Si at 1.63 Å", "replaces_atom": 123, "counts_as_the_interface": true, "energy_eV": {"r2SCAN": -0.67, "HSE06": -0.51}, "potential_step_eV": {"r2SCAN": 0.54, "HSE06": 0.5}}, {"relaxed_in": "r2SCAN", "place": "the interior of SiO₂", "sort": "in place of O", "height_over_the_boundary_A": 7.7, "neighbours": "2 Si at 1.69 to 1.70 Å", "replaces_atom": 126, "moment_muB": {"r2SCAN": 0.9}, "counts_as_the_interface": false, "energy_eV": {"r2SCAN": 0.4}, "raises_the_upper_ends_levels_against_the_lowers_by_eV": {"r2SCAN": 0.97}}, {"relaxed_in": "r2SCAN", "place": "the interior of SiO₂", "sort": "in place of O", "height_over_the_boundary_A": 8.3, "neighbours": "2 Si at 1.70 Å", "replaces_atom": 146, "moment_muB": {"r2SCAN": 0.9}, "counts_as_the_interface": false, "energy_eV": {"r2SCAN": 0.43}, "raises_the_upper_ends_levels_against_the_lowers_by_eV": {"r2SCAN": 0.95}}, {"relaxed_in": "r2SCAN", "place": "the interior of SiO₂", "sort": "in place of Si", "height_over_the_boundary_A": 11.3, "neighbours": "2 O at 1.17 to 1.40 Å", "replaces_atom": 100, "moved_off_that_site_A": 1.2, "largest_move_of_another_atom_A": 2.2, "moment_muB": {"r2SCAN": 0.9}, "counts_as_the_interface": false, "energy_eV": {"r2SCAN": 11.78, "HSE06": 11.74}, "raises_the_upper_ends_levels_against_the_lowers_by_eV": {"r2SCAN": 0.95}}], "change_in_an_electrons_potential_energy": {"about": "In r²SCAN, with the dopant on that lowest site: the median over the other atoms in slices of 4 Å, against the deep atoms of Si₀.₇₅Ge₀.₂₅.", "height_over_the_boundary_A": [-29, -27, -22, -18, -14, -10, -6, -2, 2, 6, 10, 14, 17], "eV": [0.0, 0.0, 0.0, 0.0, 0.0, 0.0, 0.02, -0.06, -0.14, -0.1, -0.11, -0.1, -0.11]}, "why_null": ["For r²SCAN's segregation energy from SiO₂, HSE06's segregation energy from SiO₂, r²SCAN's partition energy, HSE06's partition energy and the lower density's energy from SiO₂: such values for the interior of SiO₂ missed measurements by 2.5 eV or more, so the calculated energies in the oxide are given only in sites."], "structures": {"about": "Cartesian positions in Å, both relaxed in r²SCAN. The doped one has the lowest site at the interface, and began with the dopant displaced on a site that was already among the lowest. Atoms count from 1.", "cell": [[7.7711, 0.0, 0.0], [0.0, 7.7711, 0.0], [0.0, 0.0, 60.6034]], "boundary_z": 36.75, "held_atoms": [81, 82, 83, 84, 85, 86, 87, 88, 89, 90, 91, 92, 93, 94, 95, 96, 97, 98, 105, 108, 119, 120, 121, 122, 143, 144, 148, 149, 162], "clean": ["Si 6.078 1.898 36.127", "Si 5.504 5.897 36.236", "Si 1.533 2.021 36.239", "Si 2.359 5.740 36.272", "Ge 5.836 3.930 34.938", "Si 5.748 7.756 34.843", "Ge 1.997 7.765 35.046", "Si 1.937 3.900 34.893", "Ge 3.876 3.869 33.500", "Si 3.837 0.013 33.499", "Ge 0.017 7.734 33.572", "Si 0.004 3.924 33.527", "Si 3.872 1.922 32.124", "Si 3.852 5.846 32.146", "Si 0.005 1.953 32.203", "Si 7.770 5.821 32.138", "Si 5.842 1.911 30.825", "Si 5.811 5.859 30.816", "Si 1.918 1.970 30.807", "Si 1.929 5.806 30.785", "Ge 5.847 3.883 29.454", "Si 5.804 0.002 29.433", "Ge 1.953 0.007 29.431", "Si 1.906 3.882 29.422", "Ge 3.862 3.880 28.041", "Si 3.898 0.006 28.034", "Ge 7.741 7.770 28.027", "Si 0.003 3.886 28.028", "Si 3.880 1.925 26.657", "Si 3.880 5.846 26.668", "Si 7.759 1.962 26.656", "Si 7.761 5.809 26.655", "Si 5.819 1.923 25.308", "Si 5.818 5.848 25.312", "Si 1.935 1.964 25.314", "Si 1.938 5.807 25.317", "Ge 5.842 3.887 23.938", "Si 5.800 -0.001 23.937", "Ge 1.959 -0.001 23.943", "Si 1.917 3.886 23.939", "Ge 3.857 3.885 22.535", "Si 3.897 0.000 22.536", "Ge 7.744 7.770 22.538", "Si 0.013 3.886 22.538", "Si 3.879 1.923 21.163", "Si 3.879 5.848 21.163", "Si 7.766 1.962 21.165", "Si 7.766 5.809 21.164", "Si 5.823 1.923 19.818", "Si 5.823 5.847 19.818", "Si 1.937 1.962 19.817", "Si 1.937 5.809 19.816", "Ge 5.845 3.885 18.445", "Si 5.805 0.000 18.445", "Ge 1.959 0.000 18.444", "Si 1.919 3.885 18.444", "Ge 3.860 3.885 17.041", "Si 3.902 0.000 17.043", "Ge 7.745 0.000 17.041", "Si 0.016 3.885 17.043", "Si 3.882 1.923 15.669", "Si 3.882 5.848 15.670", "Si 7.768 1.963 15.669", "Si 7.768 5.808 15.669", "Si 5.825 1.925 14.323", "Si 5.825 5.846 14.323", "Si 1.940 1.960 14.323", "Si 1.940 5.811 14.323", "Ge 5.845 3.886 12.947", "Si 5.808 0.000 12.954", "Ge 1.960 0.000 12.947", "Si 1.923 3.885 12.955", "Ge 3.858 3.886 11.545", "Si 3.908 0.000 11.554", "Ge 7.743 0.000 11.545", "Si 0.022 3.886 11.554", "Si 3.885 1.919 10.178", "Si 3.885 5.852 10.178", "Si 7.771 1.967 10.179", "Si 7.771 5.805 10.179", "Si 5.828 1.943 8.837", "Si 5.828 5.828 8.837", "Si 1.943 1.943 8.837", "Si 1.943 5.828 8.837", "Ge 5.828 3.886 7.463", "Si 5.828 0.000 7.463", "Ge 1.943 0.000 7.463", "Si 1.943 3.886 7.463", "H 4.639 3.886 6.500", "H 7.017 3.886 6.500", "H 6.982 0.000 6.528", "H 4.674 0.000 6.528", "H 3.132 0.000 6.500", "H 0.754 0.000 6.500", "H 0.789 3.886 6.528", "H 3.097 3.886 6.528", "Si 1.679 1.050 52.481", "Si 4.828 1.709 52.430", "Si 5.708 2.618 49.634", "Si 2.192 5.309 46.961", "Si 3.246 2.500 47.759", "Si 3.583 0.050 45.852", "Si 0.408 5.369 44.372", "Si 7.330 2.585 43.674", "Si 5.673 6.697 53.103", "Si 6.471 5.452 39.114", "Si 0.848 1.687 49.644", "Si 0.660 5.864 52.518", "Si 1.592 6.128 39.198", "Si 4.865 2.544 41.708", "Si 6.780 0.115 45.520", "Si 2.473 6.893 43.010", "Si 6.314 5.527 50.450", "Si 2.009 1.757 41.981", "Si 6.105 2.251 39.030", "Si 1.358 1.457 39.128", "Si 4.096 5.524 40.944", "Si 0.080 6.860 48.335", "H 1.034 1.482 53.723", "H 5.145 3.003 53.045", "H 1.519 4.835 53.103", "H 4.683 6.057 53.972", "O 3.940 5.775 36.702", "O 4.717 2.308 48.401", "O 1.003 2.541 42.951", "O 2.837 7.581 44.433", "O 5.131 1.861 40.260", "O 1.892 7.709 39.144", "O 7.511 1.467 39.168", "O 3.085 1.431 46.548", "O 4.602 4.114 41.515", "O 1.657 0.186 42.106", "O 6.360 3.845 39.051", "O 3.552 1.943 42.427", "O 3.183 6.577 46.803", "O 2.723 5.399 40.089", "O 7.180 4.125 44.143", "O 6.387 6.038 37.602", "O 1.572 5.553 37.682", "O 1.473 5.628 43.175", "O 5.177 0.104 45.642", "O 5.400 1.847 37.623", "O 7.171 6.200 53.504", "O 1.528 7.214 52.289", "O 1.319 5.033 45.647", "O 7.261 1.541 44.912", "O 7.687 1.903 36.373", "O 5.601 0.539 53.247", "O 3.244 1.429 52.516", "O 1.869 2.241 40.446", "O 3.824 6.472 42.227", "O 2.107 2.334 48.888", "O 0.114 5.846 39.786", "O 5.560 4.151 50.108", "O 0.990 1.846 51.244", "O 6.501 6.344 49.065", "O 0.839 0.116 49.308", "O 1.996 2.160 37.808", "O 0.016 5.309 51.121", "O 6.138 2.252 42.645", "O 7.269 6.691 44.551", "O 5.406 6.317 51.535", "O 7.231 2.360 49.160", "O 7.463 7.628 46.965", "O 3.104 4.016 47.231", "O 1.102 5.622 48.117", "O 5.280 6.094 40.001", "O 5.322 1.673 50.885"], "doped": ["Si 5.884 1.520 36.091", "Si 5.365 6.140 36.194", "Si 1.338 1.848 36.237", "Si 2.274 5.653 36.325", "Ge 5.789 3.868 35.041", "N 5.291 7.743 35.354", "Ge 2.009 7.666 35.100", "Si 1.855 3.783 34.988", "Ge 3.844 3.810 33.628", "Si 4.096 -0.018 33.963", "Ge 0.154 7.666 33.555", "Si -0.037 3.859 33.618", "Si 4.020 1.800 32.388", "Si 3.994 5.870 32.425", "Si 0.077 1.904 32.296", "Si 7.838 5.736 32.222", "Si 5.907 1.849 30.968", "Si 5.865 5.803 30.963", "Si 2.065 1.877 31.016", "Si 2.077 5.792 30.999", "Ge 5.912 3.827 29.613", "Si 5.858 -0.055 29.584", "Ge 2.031 -0.046 29.600", "Si 2.070 3.831 29.650", "Ge 3.952 3.830 28.184", "Si 3.961 -0.044 28.186", "Ge 7.814 7.722 28.205", "Si 0.125 3.840 28.261", "Si 3.953 1.875 26.813", "Si 3.954 5.800 26.824", "Si 7.846 1.929 26.854", "Si 7.848 5.750 26.852", "Si 5.906 1.887 25.491", "Si 5.905 5.801 25.494", "Si 2.001 1.923 25.484", "Si 2.006 5.763 25.487", "Ge 5.910 3.846 24.113", "Si 5.881 -0.041 24.122", "Ge 2.018 -0.042 24.117", "Si 1.978 3.845 24.109", "Ge 3.921 3.851 22.712", "Si 3.966 -0.035 22.723", "Ge 7.808 7.735 22.706", "Si 0.074 3.851 22.707", "Si 3.936 1.888 21.343", "Si 3.936 5.817 21.342", "Si 7.820 1.929 21.335", "Si 7.820 5.776 21.334", "Si 5.873 1.894 19.991", "Si 5.873 5.820 19.990", "Si 1.991 1.932 19.993", "Si 1.991 5.782 19.992", "Ge 5.886 3.858 18.618", "Si 5.846 -0.027 18.617", "Ge 2.002 -0.027 18.617", "Si 1.964 3.859 18.619", "Ge 3.899 3.864 17.212", "Si 3.940 -0.021 17.215", "Ge 7.785 -0.021 17.214", "Si 0.056 3.864 17.218", "Si 3.912 1.903 15.840", "Si 3.913 5.829 15.840", "Si 7.798 1.944 15.842", "Si 7.798 5.788 15.842", "Si 5.853 1.910 14.495", "Si 5.853 5.831 14.495", "Si 1.967 1.946 14.494", "Si 1.967 5.795 14.494", "Ge 5.863 3.872 13.118", "Si 5.827 -0.013 13.125", "Ge 1.977 -0.013 13.118", "Si 1.941 3.872 13.124", "Ge 3.873 3.878 11.715", "Si 3.923 -0.008 11.724", "Ge 7.758 -0.008 11.714", "Si 0.037 3.878 11.723", "Si 3.888 1.913 10.348", "Si 3.888 5.846 10.348", "Si 7.774 1.960 10.347", "Si 7.774 5.798 10.347", "Si 5.828 1.943 9.004", "Si 5.828 5.828 9.004", "Si 1.943 1.943 9.004", "Si 1.943 5.828 9.004", "Ge 5.828 3.886 7.631", "Si 5.828 0.000 7.631", "Ge 1.943 0.000 7.631", "Si 1.943 3.886 7.631", "H 4.639 3.886 6.668", "H 7.017 3.886 6.668", "H 6.982 0.000 6.696", "H 4.674 0.000 6.696", "H 3.132 0.000 6.668", "H 0.754 0.000 6.668", "H 0.789 3.886 6.696", "H 3.097 3.886 6.696", "Si 1.679 1.050 52.481", "Si 4.828 1.709 52.430", "Si 5.700 2.628 49.628", "Si 2.138 5.303 46.942", "Si 3.226 2.513 47.766", "Si 3.535 0.056 45.856", "Si 0.349 5.386 44.365", "Si 7.213 2.631 43.649", "Si 5.673 6.697 53.103", "Si 6.243 5.482 38.976", "Si 0.841 1.692 49.646", "Si 0.660 5.864 52.518", "Si 1.375 6.075 39.235", "Si 4.738 2.622 41.690", "Si 6.728 0.144 45.514", "Si 2.399 6.938 43.014", "Si 6.315 5.539 50.444", "Si 1.896 1.797 41.978", "Si 5.871 2.291 38.940", "Si 1.138 1.455 39.154", "Si 3.946 5.578 40.921", "Si 0.053 6.887 48.320", "H 1.034 1.482 53.723", "H 5.145 3.003 53.045", "H 1.519 4.835 53.103", "H 4.683 6.057 53.972", "O 3.869 5.742 36.712", "O 4.705 2.330 48.393", "O 0.883 2.599 42.922", "O 2.786 7.613 44.435", "O 4.932 1.975 40.216", "O 1.554 7.673 39.191", "O 7.310 1.625 39.220", "O 3.049 1.433 46.567", "O 4.514 4.201 41.518", "O 1.548 0.230 42.148", "O 5.998 3.897 38.725", "O 3.432 2.027 42.423", "O 3.125 6.574 46.787", "O 2.512 5.421 40.177", "O 7.084 4.170 44.129", "O 6.278 6.271 37.543", "O 1.487 5.487 37.734", "O 1.425 5.651 43.176", "O 5.128 0.095 45.652", "O 5.242 1.620 37.599", "O 7.171 6.200 53.504", "O 1.528 7.214 52.289", "O 1.259 5.014 45.633", "O 7.155 1.579 44.883", "O 7.500 1.492 36.277", "O 5.601 0.539 53.247", "O 3.244 1.429 52.516", "O 1.752 2.227 40.430", "O 3.742 6.563 42.191", "O 2.105 2.355 48.913", "O -0.115 5.688 39.740", "O 5.565 4.163 50.096", "O 0.976 1.839 51.248", "O 6.482 6.379 49.070", "O 0.843 0.126 49.285", "O 1.753 2.099 37.802", "O 0.016 5.318 51.115", "O 6.023 2.306 42.608", "O 7.240 6.726 44.550", "O 5.406 6.317 51.535", "O 7.223 2.360 49.158", "O 7.427 7.670 46.957", "O 3.061 4.020 47.219", "O 1.046 5.627 48.093", "O 5.058 6.120 39.877", "O 5.313 1.683 50.880"]}, "notes_on_the_results": {"warnings": ["At the interface r²SCAN puts N 0.67 eV lower in place of O, so the main values aren't those of its lowest site.", "Inside Si₀.₇₅Ge₀.₂₅, r²SCAN puts N 0.34 eV lower as an interstitial, so the main value from there isn't counted from its lowest site.", "In r²SCAN the segregation energy from Si₀.₇₅Ge₀.₂₅ changes by −0.22 eV at the lower density, so the main value isn't a lone dopant's."]}, "run_times": ["r²SCAN relaxation in our DFT code, 75 runs (168 to 336 atoms): 110 to 4,441 s each on 16 vCPUs (AMD EPYC, Intel Xeon).", "search of the dopant's sites with the learned potential PET-MAD (168 atoms): 868 s on 16 vCPUs (AMD EPYC).", "r²SCAN single point in our DFT code, 29 runs (2 to 336 atoms): 8 to 451 s each on 16 vCPUs (AMD EPYC).", "r²SCAN single point in our DFT code, 14 runs (168 to 336 atoms): 248 to 613 s each on 32 vCPUs (AMD EPYC, Intel Xeon).", "HSE06 single point in our DFT code, 5 runs (168 atoms): 144 to 234 s each on 32 vCPUs (AMD EPYC).", "HSE06 single point in our DFT code, 4 runs (168 atoms): 382 to 740 s each on 60 vCPUs (AMD EPYC, Intel Xeon).", "HSE06 single point in our DFT code, 4 runs (2 to 168 atoms): 9 to 164 s each on 16 vCPUs (AMD EPYC).", "run in our DFT code that needed a larger machine, 2 runs (168 atoms): 552 to 599 s each on 60 vCPUs (Intel Xeon).", "r²SCAN relaxation in our DFT code, 3 runs (336 atoms): 663 to 1,382 s each on 32 vCPUs (AMD EPYC).", "run in our DFT code that needed a larger machine (336 atoms): 690 s on 32 vCPUs (AMD EPYC).", "r²SCAN single point in our DFT code (336 atoms): 766 s on 60 vCPUs (Intel Xeon).", "r²SCAN band edges of a bulk crystal in our DFT code, 2 runs (8 atoms): 6 to 10 s each on 16 vCPUs (AMD EPYC).", "HSE06 band edges of a bulk crystal in our DFT code (8 atoms): 12 s on 16 vCPUs (AMD EPYC)."]}